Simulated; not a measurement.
{"formula": "BaOs2O8", "space_group": "C2/m", "property": "band gap", "method": {"name": "HSE06, without phonons or spin–orbit coupling", "program": "dft", "known_error": "We have no test on such magnets, and in our tests on 44 magnetic insulators of 3d metals HSE06 missed the measured gap by 0.7 eV on average."}, "notes": ["Whether the gap is direct is judged in the zone of the magnetic cell, which is twice as large as the crystal's primitive cell and folds its bands.", "In our tests on eight semiconductors of Ru or Ir, HSE06's gaps were 0.3 eV wider than measured on average, and r²SCAN's were the nearer in six.", "Spin–orbit coupling, which is left out, may change this gap.", "An atomic sphere holds only a third to three quarters of a 4d or 5d ion's spin.", "The remaining notes are on the crystal's structure and ground state.", "r²SCAN+rVV10 can choose the wrong magnetic order, or give one to a crystal that really has none."], "caution": "Some of these results are doubtful; see the notes after them.", "values": {"band_gap_eV": 1.57, "gap_type": "indirect", "least_direct_gap_eV": 1.72, "band_gap_with_spin_orbit_eV": null, "sizes_of_the_largest_moments_within_atomic_spheres_μB": {"Os": 0.3, "O": 0.1}}, "structure": {"cell": {"a": 13.538, "b": 5.701, "c": 4.635, "beta": 108.01}, "sites": [["Ba", "2a", 0, 0, 0], ["Os", "4i", 0.3479, 0, 0.4338], ["O", "4i", 0.2154, 0, 0.2447], ["O", "4i", 0.391, 0, 0.8296], ["O", "8j", 0.1044, 0.2335, 0.6477]], "relaxed_in": "r²SCAN+rVV10", "starting_structure": "a calculated one, made by putting other elements into a structure from the Materials Project or the Crystallography Open Database and relaxing it with the learned potential PET-OMat"}, "ground_state": {"method": "r²SCAN+rVV10", "program": "dft", "energy_above_hull_meV_per_atom": 56, "band_gap_eV": 0.34, "band_gap_with_spin_orbit_eV": 0.34, "magnetic_order": "antiferromagnetic"}, "notes_on_the_results": {"notes": ["HSE06 can hold up moments and open a false gap in a compound of a 4d or 5d metal that is really a metal, as many ruthenates and molybdates are.", "HSE06 with spin–orbit coupling isn't set up here for magnets. The change that the coupling makes in r²SCAN+rVV10 would leave a gap of 1.57 eV, but what it does to this partly filled shell there needn't hold in HSE06.", "The remaining notes are on the crystal's structure and ground state.", "The crystal's relaxation began in space group P-3m1 with 11 atoms in the primitive cell, and didn't keep that symmetry."]}, "run_times": {"this_property": ["HSE06 single point with band energies (22 atoms, 30 k-points, bands at 5 k-points, spin-polarised): 53 s on 16 vCPUs (Intel Xeon)."]}}